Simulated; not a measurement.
{"material": "amorphous Si₄O₅N₂", "defect": "interstitial Cu", "method": "These results are calculated by density functional theory, in the hybrid HSE06 unless a key names another functional. The film is modelled by 6 periodic cells, with no surface, which were chosen from 32 for a low energy, a wide gap and few dangling bonds. First learned NEP potentials quenched them from the melt at about 4 K/ps and a chosen density, with springs against gas molecules, and the learned PET-MAD-S 1.6 annealed those. r²SCAN then aged each by keeping whichever of over 100 local disturbances lowered it, and r²SCAN+rVV10 relaxed it to zero stress. Plain r²SCAN then relaxed its atoms once more. Each site is a random hollow of a cell. The film only relaxes about the defect, and isn't melted or annealed with it, so an impurity that was there during growth may be bonded otherwise. The search can move the defect by a bond or more, and to another place at each charge. Our plane-wave PAW DFT code relaxed each charge at fixed volume and spin, first in r²SCAN (500 eV) from distorted starts and from the neighbouring charges' structures, and then in HSE06 (450 eV) from the best of those, at the k-point (¼, ¼, ¼), with Γ too for the band edges. Spin–orbit coupling and zero-point motion are left out. Charged cells have Kumagai and Oba's correction, and vertical levels that of Gake et al., both in our own code, with the film's dielectric constants from perturbation theory in r²SCAN, at Γ in one to three of its cells.", "known_error": "In our tests, mostly on vacancies, H and main-group guests in oxides and nitrides, a site's thermodynamic level in HSE06 moved by 0.05 eV in VASP at the same structures (root mean square), by 0.2 in a cell four times as large, and by 0.2 with 60% more starts, which moved a mean of six sites by 0.1. Most hardly moved, and a few by 1 eV or more. Those starts moved HSE06's vertical levels by 0.4 eV, and formation energies in both HSE06 and r²SCAN by 0.2, apart from two sites in Si₃N₄. Where we compared them, HSE06's gaps of such cells lay from about 1.5 eV under measured ones (SiO₂ and AlN) to about 1 over (Nb₂O₅), so whether a level near an edge is in a real film's gap isn't settled.", "check_against_measurements": "We found no measured level of an identified defect in an amorphous nitride. In HSE06, eleven vertical levels in amorphous oxides were 0.9 eV from measured absorption, photoemission and detrapping energies (root mean square), which misses our bar of 0.6, though an absorption also has the attraction that these leave out. The error in a change was 1.2 eV, against 2.1 for predicting none. HSE06's thermodynamic levels in two silicate glasses failed against redox potentials in melts: under 80% of pairs were in order, and changes were worse than predicting none. A melt compensates each charge and these cells don't, and the errors follow the defect's charge, by about 1 eV for each unit.", "warnings": ["Some of these results are doubtful; see the notes after them."], "definitions": "A level is the Fermi level at which two relaxed charges are equal in energy, whatever barrier lies between them. A vertical level keeps the atoms of its first charge, and has no attraction between electron and hole. Each method's edges are its own highest filled and lowest empty levels of the same cell with nothing added. They can be tail states, and they and the film's own traps can lie on the miscoordinated atoms that a fast quench leaves. U is the level at which a charge gains an electron less that at which it loses one. It is given only at sites where every carrier is on or beside the defect, and the spin on the Cu changes in both steps with no bond between anions made or broken, so its mean needn't be the difference of the mean levels. A carrier counts as spread if under about half of it lies in a sphere of 15 atoms' volume. So small a cell can't hold a shallow, hydrogen-like state. A state with no unpaired electron is spin-restricted. Each method has its own state of each charge, which is the lowest that it found, except that one with a spread carrier has to be 0.7 eV lower to count, and one with a carrier trapped elsewhere 0.5 eV. Charges that weren't tried can be lower, as the film itself can trap further carriers. A bond is any contact within 0.45 Å of the covalent radii's sum that no third atom bridges at over 80°. Formation energies have the Fermi level at the method's own valence edge, and exchange atoms with fcc Cu. They leave out what the glass itself gained, where undoing the defect shows a gain. If the Cu held all the change, its formal valence would be the charge. An atom's spin or share is that in its Voronoi cell.", "charges_tried": ["+2", "+1", "0", "−1"], "charges_left_out_as_too_large_for_the_cell": ["+3"], "site": "1 of 6", "place_angstrom": [5.36, 7.04, 6.32], "the_host_cells_atoms_by_number_of_bonds_in_r2scan": {"N": {"3": 20}, "O": {"2": 50}, "Si": {"4": 40}}, "structure_before_relaxing_made_from_the_r2scan_host": {"lattice_angstrom": [[11.574, -0.04, 0.203], [-0.044, 11.236, -0.075], [0.204, -0.074, 11.599]], "positions_angstrom": {"N1": [2.67, 6.9, 1.96], "N2": [1.54, 3.91, 9.04], "N3": [3.67, 4.65, 10.01], "N4": [10.98, 0.37, 2.3], "N5": [0.62, 5.3, 3.11], "N6": [0.27, 7.25, 7.81], "N7": [1.15, 5.14, 0.28], "N8": [6.5, 8.74, 4.16], "N9": [10.29, 5.96, 1.54], "N10": [2.75, 3.07, 4.61], "N11": [1.92, 1.65, 2.44], "N12": [7.87, 10.14, 11.27], "N13": [1.7, 2.28, 6.72], "N14": [1.36, 7.11, 5.52], "N15": [8.42, 1.54, 7.54], "N16": [3.26, 4.47, 2.18], "N17": [1.49, 9.8, 2.0], "N18": [11.43, 2.34, 4.51], "N19": [8.1, 7.32, 2.9], "N20": [2.43, 0.16, 0.03], "O21": [5.03, 6.6, 9.18], "O22": [5.14, 10.23, 11.0], "O23": [9.09, 9.21, 4.62], "O24": [10.49, 8.68, 2.41], "O25": [7.11, 7.86, 7.9], "O26": [2.79, 9.64, 9.6], "O27": [0.71, 4.52, 5.67], "O28": [4.56, 1.7, 6.12], "O29": [4.95, 10.43, 5.58], "O30": [8.1, 6.98, 5.73], "O31": [11.71, 1.29, 11.48], "O32": [6.52, 8.1, 10.41], "O33": [8.93, 1.25, 0.52], "O34": [4.67, 2.24, 2.72], "O35": [6.33, 2.94, 8.44], "O36": [5.36, 6.6, 2.75], "O37": [9.65, 4.29, 3.81], "O38": [0.66, 7.75, 0.39], "O39": [8.67, 1.97, 4.79], "O40": [6.57, 4.82, 10.17], "O41": [9.39, 6.57, 8.12], "O42": [7.19, 5.27, 7.56], "O43": [3.96, 11.08, 2.03], "O44": [6.07, 8.76, 1.37], "O45": [10.72, 8.95, 6.55], "O46": [6.19, 0.11, 3.42], "O47": [8.95, 7.99, 0.44], "O48": [11.11, 3.14, 2.02], "O49": [4.96, 9.07, 8.33], "O50": [9.83, 3.55, 6.44], "O51": [6.29, 0.99, 0.99], "O52": [2.81, 6.11, 7.8], "O53": [3.79, 3.86, 7.25], "O54": [8.78, 3.76, 8.95], "O55": [-0.03, 10.13, 4.14], "O56": [10.63, 6.48, 5.3], "O57": [3.46, 11.07, 7.55], "O58": [9.87, 8.58, 9.67], "O59": [10.29, 10.28, -0.01], "O60": [2.61, 8.63, 7.2], "O61": [1.62, 1.22, 9.22], "O62": [2.36, 2.65, 11.34], "O63": [7.38, 11.01, 5.55], "O64": [10.97, 2.32, 8.45], "O65": [6.02, 0.39, 7.92], "O66": [7.38, 1.24, 10.1], "O67": [10.99, 6.29, 10.4], "O68": [3.18, 8.76, 0.27], "O69": [9.99, 0.11, 6.04], "O70": [4.81, 6.0, 0.34], "Si71": [4.82, 0.29, 6.83], "Si72": [9.46, 7.47, 1.89], "Si73": [10.55, 7.19, 9.12], "Si74": [10.32, 9.93, 5.36], "Si75": [7.99, 6.66, 7.31], "Si76": [7.72, 0.6, 11.55], "Si77": [11.48, 6.28, 0.26], "Si78": [3.31, 2.71, 6.21], "Si79": [10.71, 4.64, 2.61], "Si80": [1.83, 5.39, 1.9], "Si81": [1.97, 8.3, 1.23], "Si82": [9.33, 9.21, 11.08], "Si83": [0.55, 5.83, 4.74], "Si84": [7.03, 1.47, 8.54], "Si85": [4.16, 6.0, 1.83], "Si86": [5.09, 5.49, 10.39], "Si87": [9.56, 2.81, 7.87], "Si88": [7.22, 4.23, 8.8], "Si89": [0.19, 1.89, 2.67], "Si90": [10.39, 0.54, 0.69], "Si91": [3.44, 9.58, 8.15], "Si92": [3.52, 10.02, 10.98], "Si93": [2.18, 4.1, 10.68], "Si94": [6.43, 7.84, 2.67], "Si95": [6.4, 9.29, 11.47], "Si96": [2.42, 0.09, 1.76], "Si97": [11.45, 9.98, 2.73], "Si98": [1.88, 7.21, 7.16], "Si99": [5.89, 7.92, 8.93], "Si100": [1.03, 2.44, 8.3], "Si101": [5.31, 0.81, 2.28], "Si102": [11.34, 7.48, 6.39], "Si103": [2.99, 4.64, 8.42], "Si104": [8.55, 0.85, 5.99], "Si105": [1.13, 3.0, 5.26], "Si106": [1.7, 1.26, 10.84], "Si107": [8.04, 8.01, 4.49], "Si108": [6.23, 10.35, 4.61], "Si109": [3.19, 2.88, 2.95], "Si110": [9.87, 3.07, 4.88], "Cu111": [5.36, 7.04, 6.32]}}, "gap_in_hse06_ev": 5.95, "gap_in_r2scan_ev": 4.99, "levels": [{"charges": "+2/+1", "above_valence_edge_in_hse06_ev": -0.09, "below_conduction_edge_in_hse06_ev": 6.04, "above_valence_edge_in_r2scan_ev": -0.43, "notes_on_hse06": ["Here it lies below the valence edge, so charge +2 is at best metastable."]}, {"charges": "+1/0", "above_valence_edge_in_hse06_ev": 4.08, "below_conduction_edge_in_hse06_ev": 1.86, "above_valence_edge_in_r2scan_ev": 3.27}, {"charges": "0/−1", "above_valence_edge_in_hse06_ev": 2.59, "below_conduction_edge_in_hse06_ev": 3.36, "above_valence_edge_in_r2scan_ev": 1.69}, {"charges": "+1/−1", "above_valence_edge_in_hse06_ev": 3.33, "below_conduction_edge_in_hse06_ev": 2.61, "above_valence_edge_in_r2scan_ev": 2.48}], "vertical_levels": [{"from_charge": "+2", "to_charge": "+1", "above_valence_edge_in_hse06_ev": 1.29, "below_conduction_edge_in_hse06_ev": 4.65}, {"from_charge": "+1", "to_charge": "0", "above_valence_edge_in_hse06_ev": 5.4, "below_conduction_edge_in_hse06_ev": 0.54}, {"from_charge": "0", "to_charge": "+1", "above_valence_edge_in_hse06_ev": 2.83, "below_conduction_edge_in_hse06_ev": 3.11}, {"from_charge": "0", "to_charge": "−1", "above_valence_edge_in_hse06_ev": 6.24, "below_conduction_edge_in_hse06_ev": -0.29, "notes_on_hse06": ["Here it lies within the conduction band."]}], "u_by_charge_in_hse06_ev": {"+1": 4.17, "0": -1.5}, "states_in_hse06": [{"charge": "+2", "unpaired_electrons": 1, "carriers": "on or beside the defect", "formation_energy_in_r2scan_ev": 0.66, "correction_included_in_hse06_ev": 1.8, "bonds_of_the_added_Cu": "O at 1.97, O at 2.00, O at 2.05, N at 2.07 Å", "atoms_with_most_spin": [{"atom": "Cu111", "spin": 0.7}], "other_minima": [{"uncorrected_energy_over_this_in_hse06_ev": 0.27, "unpaired_electrons": 1}], "unpaired_electrons_tried_in_either_method": [1], "starts": {"HSE06": 2, "r²SCAN": 11}, "largest_force_ev_per_angstrom": 0.026, "relaxed_positions_of_atoms_that_moved_over_0.15_angstrom": {"N8": [6.49, 8.69, 4.33], "O21": [4.91, 6.69, 9.36], "O25": [6.83, 7.7, 7.63], "O32": [6.67, 8.22, 10.24], "O41": [9.25, 6.64, 8.2], "O49": [4.92, 8.95, 8.05], "Si108": [6.34, 10.43, 4.52], "Cu111": [5.66, 8.62, 6.23]}}, {"charge": "+1", "unpaired_electrons": 0, "carriers": "on or beside the defect", "lowest_of_the_charges_tried_at_fermi_levels": "below 3.33 eV", "formation_energy_in_r2scan_ev": 0.23, "correction_included_in_hse06_ev": 0.52, "bonds_of_the_added_Cu": "N at 2.16, O at 2.20, O at 2.26 Å", "unpaired_electrons_tried_in_either_method": [0, 2], "starts": {"HSE06": 1, "r²SCAN": 12}, "largest_force_ev_per_angstrom": 0.015, "relaxed_positions_of_atoms_that_moved_over_0.15_angstrom": {"N6": [0.4, 7.4, 7.83], "N8": [6.37, 8.66, 4.27], "O25": [7.24, 7.83, 8.0], "O26": [2.85, 9.5, 9.55], "O41": [9.55, 6.6, 8.06], "O49": [5.13, 9.08, 8.36], "O60": [3.0, 8.47, 7.05], "Si91": [3.59, 9.5, 8.14], "Cu111": [4.63, 8.28, 5.49]}}, {"charge": "0", "unpaired_electrons": 1, "carriers": "on or beside the defect", "formation_energy_in_r2scan_ev": 3.5, "bonds_of_the_added_Cu": "N at 2.38 Å", "atoms_with_most_spin": [{"atom": "Cu111", "spin": 0.68}], "unpaired_electrons_tried_in_either_method": [1], "starts": {"HSE06": 1, "r²SCAN": 19}, "largest_force_ev_per_angstrom": 0.017, "relaxed_positions_of_atoms_that_moved_over_0.15_angstrom": {"Cu111": [4.9, 7.35, 5.35]}}, {"charge": "−1", "unpaired_electrons": 0, "carriers": "on or beside the defect", "lowest_of_the_charges_tried_at_fermi_levels": "above 3.33 eV", "formation_energy_in_r2scan_ev": 5.19, "correction_included_in_hse06_ev": 0.12, "bonds_of_the_added_Cu": "N at 2.09, Si at 2.23 Å", "unpaired_electrons_tried_in_either_method": [0], "starts": {"HSE06": 1, "r²SCAN": 26}, "largest_force_ev_per_angstrom": 0.034, "relaxed_positions_of_atoms_that_moved_over_0.15_angstrom": {"N6": [0.18, 7.15, 8.0], "N14": [1.63, 7.03, 5.45], "O23": [9.23, 9.03, 4.93], "O30": [8.09, 6.79, 5.76], "O41": [9.16, 6.44, 8.35], "O45": [11.37, 9.07, 6.53], "O52": [2.93, 6.13, 7.61], "O55": [-0.07, 10.29, 4.08], "O56": [10.86, 6.66, 5.46], "O67": [10.81, 6.27, 10.54], "O69": [10.02, -0.01, 6.18], "Si74": [10.52, 9.86, 5.47], "Si98": [3.1, 7.17, 6.34], "Si102": [11.81, 7.5, 6.64], "Si107": [8.14, 7.91, 4.61], "Cu111": [5.01, 7.6, 5.28]}}], "notes_on_the_results": {"warnings": ["HSE06 often shares a hole between two O in silica, as at five of our six sites of Al there, where spin resonance finds it on one."]}}